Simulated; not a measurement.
{"formula": "AgGa3Al12", "space_group": "P4/mmm", "property": "relaxed structure and formation energy", "method": {"name": "r²SCAN", "program": "dft", "known_error": "On alloys and other crystals with few anions or none in our tests, it missed measured formation enthalpies by 0.05 eV per atom and volumes by 1.5% on average. Its competing phases and elements may have used any of our builds. Put on one zero, their energies agreed within 0.13 meV per atom in nine of ten, but about one magnetic run in fifty ended in another state."}, "notes": ["A learned potential took the relaxation's first steps, and DFT finished it. No distortion of lower symmetry was looked for, except any that an order of spins or orbitals brings, so the crystal may be unstable against one.", "The hull is built from a list of measured and predicted phases of these elements, in the same method. Most of those were relaxed by a learned potential and then loosely by DFT, which in a few left the potential's cell as it was.", "In our tests the cohesive energies of 22 transition metals missed by 0.4 eV per atom on average, and a compound carries its elements' errors in proportion.", "The states at the Fermi level are averaged over about 0.1 eV.", "A label such as Ga1 counts that element's sites, in the structure's order.", "The formation energy is relative to fcc Ag, α-Ga and fcc Al.", "Our list of phases has no other structure of this formula, so none was compared."], "caution": "Some of these results are doubtful; see the notes after them.", "values": {"formation_energy_eV_per_atom": 0.123, "energy_above_hull_meV_per_atom": 129, "cohesive_energy_eV_per_atom": 3.28, "band_gap_eV": 0.0, "states_at_fermi_level_per_eV_per_atom": 0.36, "unenhanced_sommerfeld_coefficient_mJ_per_K2_per_mol_of_atoms": 0.85, "density_g_per_cm3": 3.98, "volume_Å3_per_atom": 16.7, "magnetic_order": "none", "dimensions_of_bonding": 3, "is_polar": false, "nearest_neighbours_Å": {"Al–Al": 2.75, "Ga–Ga": 2.75, "Ag–Ga": 2.77}, "neighbours": {"Ag": "2 Ga at 2.77 Å and 8 Al at 2.82 Å", "Ga1": "2 Ga at 2.75 Å and 8 Al at 2.82 Å", "Ga2": "1 Ga at 2.75 Å, 1 Ag at 2.77 Å and 8 Al (4 at 2.81 and 4 at 2.82 Å)", "Al1, Al2 and Al3": "10 Al at 2.75 to 2.82 Å", "Al4": "6 Al at 2.75 to 2.82 Å, 2 Ga at 2.82 Å and 2 Ag at 2.82 Å", "Al5": "6 Al (1 at 2.75, 1 at 2.78 and 4 at 2.82 Å) and 4 Ga (2 at 2.81 and 2 at 2.82 Å)"}, "lowest_mixture_of_other_formulas": [{"formula": "Al", "share_of_atoms": 0.688}, {"formula": "Ga", "share_of_atoms": 0.188}, {"formula": "AgAl", "space_group": "Pmmn", "share_of_atoms": 0.125, "formation_energy_eV_per_atom": -0.043, "structure_is_from": "Alexandria"}], "energy_above_that_mixture_meV_per_atom": 129}, "structure": {"cell": {"a": 4.919, "c": 11.04}, "sites": [["Ag", "1a", 0, 0, 0], ["Ga", "1b", 0, 0, 0.5], ["Ga", "2g", 0, 0, 0.2508], ["Al", "1c", 0.5, 0.5, 0], ["Al", "1d", 0.5, 0.5, 0.5], ["Al", "2h", 0.5, 0.5, 0.2493], ["Al", "4i", 0, 0.5, 0.1255], ["Al", "4i", 0, 0.5, 0.3742]], "relaxed_in": "r²SCAN", "before_relaxation": {"source": "a calculated one from the Alexandria database", "space_group": "P4/mmm", "cell": {"a": 5.018, "c": 11.091}, "sites": [["Ag", "1a", 0, 0, 0], ["Ga", "1b", 0, 0, 0.5], ["Ga", "2g", 0, 0, 0.2503], ["Al", "1c", 0.5, 0.5, 0], ["Al", "1d", 0.5, 0.5, 0.5], ["Al", "2h", 0.5, 0.5, 0.2485], ["Al", "4i", 0, 0.5, 0.1245], ["Al", "4i", 0, 0.5, 0.3736]]}}, "notes_on_the_results": {"notes": ["In a separate calculation of its elastic constants at 0 K, a strain lowered the structure's energy, so it came out mechanically unstable. These values are for it undistorted.", "No moments survive from a start with parallel spins."]}, "run_times": {"relaxation_and_ground_state": ["The learned potential PET-MAD, first guess at the structure, which DFT may not use (16 atoms): 12 s on 4 vCPUs (AMD EPYC).", "r²SCAN single point, 3 runs (16 atoms): from 14 s (128 k-points, light settings) to 23 s (128 k-points, spin-polarised, light settings) on 4 vCPUs (Intel Xeon), summing to 53 s.", "r²SCAN single point (16 atoms, 784 k-points): 15 s on 16 vCPUs (Intel Xeon).", "r²SCAN relaxation, 2 runs (16 atoms): 16 s (144 k-points, 5 steps) and 24 s (784 k-points, 4 steps) on 16 vCPUs (Intel Xeon).", "r²SCAN single point with band energies (16 atoms, 192 k-points, bands at 104 k-points): 9 s on 16 vCPUs (Intel Xeon).", "Together these used 21 vCPU-minutes."]}}